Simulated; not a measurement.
{"formula": "Gd5Si3", "space_group": "P6_3/mcm", "property": "relaxed structure and ground state", "method": {"name": "BLYP", "program": "dft", "in_general": "The crystal is relaxed with density functional theory in a plane-wave PAW code, using BLYP, a GGA functional, with spin. DFT starts from a learned potential's guess (PET-MAD or PET-OMat) where that lies near the starting structure, and from the starting structure too where the guess goes far. A few collinear magnetic orders are tried wherever a moment survives, and the relaxation keeps the starting symmetry unless such an order lowers it. All this is at 0 K, for perfectly ordered crystals, without zero-point energy, spin–orbit coupling, a Hubbard U or long-range dispersion forces."}, "values": {"volume_Å3_per_atom": 26.82, "density_g_per_cm3": 6.74, "formation_energy_eV_per_atom": -0.592, "band_gap_eV": 0.0, "magnetic_order": "ferromagnetic", "net_spin_moment_μB_per_formula_unit": 36.14, "largest_atomic_spin_moment_μB": 7.06}, "structure": {"cell": {"a": 8.641, "c": 6.635}, "sites": [["Gd", "4d", "1/3", "2/3", 0], ["Gd", "6g", 0.2476, 0, 0.25], ["Si", "6g", 0.6085, 0, 0.25]], "relaxed_in": "BLYP", "starting_structure": "a measured one from the Crystallography Open Database", "before_relaxation": {"space_group": "P6_3/mcm", "cell": {"a": 8.513, "c": 6.421}, "sites": [["Gd", "4d", "1/3", "2/3", 0], ["Gd", "6g", 0.2424, 0, 0.25], ["Si", "6g", 0.6044, 0, 0.25]]}}, "measured": ["Measured at an unlisted temperature: a = 8.513 Å and c = 6.421 Å (Journal of Solid State Chemistry 177, 415, 2004; COD 1533596). The relaxed volume is 6.5% larger. In the measured cell, the relaxed fractional coordinates put every atom within 0.05 Å of its measured place."], "notes_on_the_results": {"notes": ["Relaxed Gd₅Si₃: space group P6_3/mcm, 16 atoms in the primitive cell, 26.82 Å³ per atom, 6.74 g/cm³", "Neighbours: Gd1 has 6 Si at 3.14 Å and 8 Gd (2 at 3.32 and 6 at 3.71 Å). Gd2 has 5 Si (2 at 2.96, 1 at 3.12 and 2 at 3.54 Å) and 6 Gd at 3.71 Å. Si has 9 Gd (7 at 2.96 to 3.14 and 2 at 3.54 Å). The shortest Si–Si distance is 3.81 Å.", "Formation energy: −0.592 eV per atom, from hcp Gd (space group P6_3/mmc, antiferromagnetic in BLYP, unlike the real metal) and Si (space group Fd-3m).", "Magnetism: undecided, since the lowest states are too close to rank with confidence. One has opposed spins and no net moment, and the results here are for another, which is ferromagnetic, with a net moment of 36.14 μB per formula unit (μ₀M = 1.963 T). The moments within atomic spheres, whose radii are about 0.4 of each atom's shortest bond and so grow with it, are Gd1 7.06, Gd2 7.01, Si −0.06 μB.", "This is the lowest state found from ten collinear starts. On the structure relaxed from parallel spins, rougher runs with fewer k-points give the states these energies in meV per Gd, by the share of pairs that are opposed: parallel, 0; half of Gd1–Gd1 at 3.32 Å, 2/3 of Gd2–Gd2 at 3.71 Å, 1/4 of Gd1–Gd2 at 3.71 Å and half of Gd2–Gd2 at 3.95 Å, +7.3; all of Gd1–Gd1 at 3.32 Å, none of Gd2–Gd2 at 3.71 Å, half of Gd1–Gd2 at 3.71 Å and none of Gd2–Gd2 at 3.95 Å, +7.7. With each relaxed and with the full k-points, the best other state lies 1.1 meV per Gd higher. The list leaves out further states, from +8.7 up.", "Band gap (BLYP): none, so it is a metal. The density of states at the Fermi level, averaged over about 0.1 eV, is 0.86 per eV per atom. Its spin polarisation is 10%, in favour of the minority spin."]}, "run_times": {"this_calculation": ["BLYP single point, 9 runs (16 atoms, spin-polarised): from 15 s (36 k-points) to 44 s (96 k-points, light settings) on 4 vCPUs (AMD EPYC), summing to 3.6 min.", "BLYP single point, 5 runs (spin-polarised): from 11 s (32 atoms, 48 k-points, light settings) to 66 s (32 atoms, 144 k-points) on 16 vCPUs (AMD EPYC), summing to 2.3 min.", "BLYP relaxation, 2 runs (spin-polarised): 20 s (16 atoms, 150 k-points, 5 steps) and 3.2 min (32 atoms, 45 k-points, 6 steps) on 16 vCPUs.", "BLYP single point with band energies (16 atoms, 288 k-points, bands at 68 k-points, spin-polarised): 27 s on 16 vCPUs (AMD EPYC).", "Together these used 1.9 vCPU-hours."]}}